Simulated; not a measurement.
{"material": "amorphous Al₂O₃ on Si", "family": "amorphous insulators on silicon, germanium and other cubic channels", "design": {"channel": "Si", "host": "Al", "guest": null, "share": 0.2, "nitrogen": 0}, "what": "one periodic stack of amorphous Al₂O₃ and Si(001), with two interfaces", "formula": "Al54O97Si88", "method": "A stack is periodic, with two abrupt interfaces on Si(001), and has no native oxide, interlayer, hydrogen or fixed charge. The insulator has just enough extra anions to take the electrons of the faces' cut bonds. The insulator was melted and quenched between the faces by the learned potential PET-MAD, with every mass set to 25 u, under restraints that keep the channel whole, its back bonds free of anions, the anions apart and the film unpolarised. Then r²SCAN relaxed it for up to about eight steps at one k-point, with the channel's inner planes held, and lined up the two sides by the potentials at their atoms. The insulator's edges are medians over 6 cells of the glass alone, which PET-MAD quenched and r²SCAN relaxed. They are from PBE0 with 1/ε∞ of exact exchange, in one snapshot of PET-MAD's zero-point and 300 K vibrations. The channel's edges are HSE06's at r²SCAN's lattice, with the valence edge raised as spin–orbit coupling raises r²SCAN's. The code is our DFT code, but for the channel's lattice and spin–orbit shift and the glass's ε∞, which are VASP's.", "check_against_measurements": {"summary": "This method failed its check, against internal photoemission from one group on 12 channels and photoemission from seven groups on silicon. Between channels, a change in the insulator's conduction edge over the channel's valence edge was 0.68 eV off (root mean square), where 0.5 was allowed and predicting no change gives 0.70. A change of insulator was 0.69 eV off for electrons, against 0.64, and 0.87 for holes, against 0.92. Without silica, both were about twice as far off as predicting no change. Against internal photoemission, the conduction edges of insulators other than silica lay 0.5 eV too low on silicon, on average, and 0.5 eV too high on germanium. Barriers for holes were 0.7 eV too high on average, and Al₂O₃'s and HfO₂'s on silicon 0.9 to 2.3 eV too high. Nine of the alloy channels weren't compared, SiGe among them. The channel's gap, which the barrier for electrons subtracts, is unchecked, as are the density, the permittivity and the bonds.", "properties": {}}, "caveats": ["The potential feels no long-range field, and it sets where the ions near the interface end up, and so the interface's dipole. Melting eight pairs again in r²SCAN moved their mean barriers by up to 0.7 eV, and the standard errors leave that out.", "A stack has a gap if r²SCAN gives it over 0.3 eV at its one k-point. The others are averaged in, and the mean is unsound if they are the majority.", "By our own rule, a cell is partly crystallised if its cations' strongest Bragg peak is over half a perfect crystal's. Glassy ones have 0.15 to 0.4 of it, and some lie between.", "The hybrid's gaps of these glasses can miss those of real films by about 2 eV either way. Silica's is 9.9 eV against a measured 8.9 (Afanas'ev and Stesmans, 2000)."], "why_null": "On silicon, melts by this potential put the conduction edges of Al₂O₃, AlN and ZrO₂ 0.9 to 1.7 eV below those from internal photoemission, so such melts' barriers are left null where the cations are mostly Al or mostly Zr.", "against_photoemission": "In this design's mean, the insulator's conduction edge over the channel's valence edge is 1.12 eV below the median of 4 series of measurements (whose values span 0.6 eV), and the barrier for holes is 1.76 eV above the median of 6 series of measurements (whose values span 1.0 eV).", "this_stack": {"electron_barrier_ev": null, "hole_barrier_ev": null, "r2scan_gap_at_one_k_point_ev": 0.714}, "mean_of_all_stacks": {"electron_barrier_ev": null, "hole_barrier_ev": null, "percent_with_a_gap": 90.0}, "partly_crystallised": false, "strongest_bragg_peak_of_the_cations": 0.29, "mean_atom_of_the_channel_faces": {"bonds_to_insulator_anions": 1.938, "bonds_to_insulator_cations": 0.062, "bonds_along_the_face": 0.0, "share_with_under_four_bonds": 0.062}, "largest_force_left_ev_angstrom": 0.104, "quench_ps": 14.1, "structure_from_learned_potential": {"lattice_angstrom": [[10.88, 0.0, 0.0], [0.0, 10.88, 0.0], [0.0, 0.0, 30.867]], "sites_fractional": [["Si", 0.986, 0.9708, 0.4396], ["Si", 0.2795, 0.2755, 0.4382], ["Si", 0.0277, 0.5116, 0.4458], ["Si", 0.2191, 0.7154, 0.4255], ["Si", 0.505, 0.0329, 0.4437], ["Si", 0.731, 0.2228, 0.44], ["Si", 0.4816, 0.4893, 0.4475], ["Si", 0.7752, 0.7649, 0.4436], ["Si", 0.127, 0.3752, 0.3979], ["Si", 0.3808, 0.1339, 0.3932], ["Si", 0.1233, 0.8764, 0.3922], ["Si", 0.385, 0.6191, 0.3959], ["Si", 0.6268, 0.3799, 0.4012], ["Si", 0.8764, 0.1187, 0.3971], ["Si", 0.6197, 0.8754, 0.4036], ["Si", 0.8792, 0.6189, 0.4004], ["Si", 0.9999, 0.2495, 0.354], ["Si", 0.2542, 0.004, 0.3519], ["Si", 0.9962, 0.7436, 0.3519], ["Si", 0.2488, 0.4992, 0.3523], ["Si", 0.5072, 0.2584, 0.3519], ["Si", 0.7461, 0.9951, 0.3542], ["Si", 0.5034, 0.7548, 0.3542], ["Si", 0.7515, 0.5, 0.3549], ["Si", 0.125, 0.125, 0.3084], ["Si", 0.375, 0.375, 0.3084], ["Si", 0.125, 0.625, 0.3084], ["Si", 0.375, 0.875, 0.3084], ["Si", 0.625, 0.125, 0.3084], ["Si", 0.875, 0.375, 0.3084], ["Si", 0.625, 0.625, 0.3084], ["Si", 0.875, 0.875, 0.3084], ["Si", 0.0, 0.0, 0.2643], ["Si", 0.25, 0.25, 0.2643], ["Si", 0.0, 0.5, 0.2643], ["Si", 0.25, 0.75, 0.2643], ["Si", 0.5, 0.0, 0.2643], ["Si", 0.75, 0.25, 0.2643], ["Si", 0.5, 0.5, 0.2643], ["Si", 0.75, 0.75, 0.2643], ["Si", 0.125, 0.375, 0.2203], ["Si", 0.375, 0.125, 0.2203], ["Si", 0.125, 0.875, 0.2203], ["Si", 0.375, 0.625, 0.2203], ["Si", 0.625, 0.375, 0.2203], ["Si", 0.875, 0.125, 0.2203], ["Si", 0.625, 0.875, 0.2203], ["Si", 0.875, 0.625, 0.2203], ["Si", 0.0, 0.25, 0.1762], ["Si", 0.25, 0.0, 0.1762], ["Si", 0.0, 0.75, 0.1762], ["Si", 0.25, 0.5, 0.1762], ["Si", 0.5, 0.25, 0.1762], ["Si", 0.75, 0.0, 0.1762], ["Si", 0.5, 0.75, 0.1762], ["Si", 0.75, 0.5, 0.1762], ["Si", 0.125, 0.125, 0.1322], ["Si", 0.375, 0.375, 0.1322], ["Si", 0.125, 0.625, 0.1322], ["Si", 0.375, 0.875, 0.1322], ["Si", 0.625, 0.125, 0.1322], ["Si", 0.875, 0.375, 0.1322], ["Si", 0.625, 0.625, 0.1322], ["Si", 0.875, 0.875, 0.1322], ["Si", 0.0009, 0.001, 0.0872], ["Si", 0.2485, 0.2494, 0.088], ["Si", 0.9998, 0.505, 0.0877], ["Si", 0.2443, 0.754, 0.0897], ["Si", 0.504, 0.001, 0.0854], ["Si", 0.7503, 0.248, 0.0873], ["Si", 0.5079, 0.4981, 0.0899], ["Si", 0.7489, 0.7515, 0.0857], ["Si", 0.1277, 0.381, 0.0446], ["Si", 0.3721, 0.1268, 0.0426], ["Si", 0.1226, 0.8741, 0.0425], ["Si", 0.3893, 0.64, 0.0524], ["Si", 0.6358, 0.3828, 0.0433], ["Si", 0.8798, 0.1284, 0.0421], ["Si", 0.6337, 0.88, 0.0377], ["Si", 0.8795, 0.6308, 0.0416], ["Si", 0.9825, 0.2778, 0.9997], ["Si", 0.264, 0.9791, 0.999], ["Si", 0.9898, 0.7656, 0.9942], ["Si", 0.2874, 0.4981, 0.0126], ["Si", 0.4881, 0.2749, 0.0046], ["Si", 0.7889, 0.983, 0.9939], ["Si", 0.4752, 0.7738, 0.0007], ["Si", 0.7786, 0.4891, 0.9964], ["Al", 0.0428, 0.6305, 0.5959], ["Al", 0.0664, 0.3818, 0.7793], ["O", 0.3461, 0.2387, 0.7985], ["Al", 0.2131, 0.1792, 0.8279], ["O", 0.4021, 0.5443, 0.8153], ["O", 0.9519, 0.8769, 0.6869], ["Al", 0.6753, 0.5419, 0.7047], ["O", 0.9616, 0.7208, 0.6319], ["Al", 0.4209, 0.5004, 0.6914], ["Al", 0.9068, 0.2419, 0.6235], ["Al", 0.3638, 0.9039, 0.8345], ["O", 0.3136, 0.06, 0.8428], ["O", 0.2063, 0.9072, 0.7345], ["O", 0.5565, 0.5993, 0.8846], ["O", 0.1893, 0.8618, 0.8254], ["O", 0.4874, 0.7673, 0.6197], ["O", 0.8122, 0.5725, 0.6801], ["O", 0.6831, 0.1314, 0.5491], ["Al", 0.0745, 0.357, 0.8722], ["Al", 0.0459, 0.0096, 0.5378], ["Al", 0.2286, 0.5689, 0.8346], ["O", 0.364, 0.6133, 0.7288], ["Al", 0.7508, 0.0031, 0.5801], ["Al", 0.023, 0.8717, 0.8312], ["O", 0.7068, 0.7981, 0.6646], ["O", 0.8071, 0.2649, 0.4824], ["Al", 0.534, 0.5299, 0.5479], ["Al", 0.1465, 0.6009, 0.9209], ["O", 0.095, 0.4777, 0.5852], ["Al", 0.7051, 0.6353, 0.9054], ["Al", 0.2336, 0.7938, 0.7754], ["Al", 0.7729, 0.3895, 0.86], ["O", 0.6403, 0.0975, 0.6957], ["Al", 0.782, 0.6938, 0.5448], ["Al", 0.4561, 0.6511, 0.7739], ["O", 0.1281, 0.2011, 0.8762], ["O", 0.1979, 0.6749, 0.6048], ["O", 0.9993, 0.4508, 0.4921], ["Al", 0.217, 0.984, 0.5987], ["O", 0.4918, 0.7014, 0.9562], ["O", 0.9637, 0.5123, 0.785], ["Al", 0.1613, 0.1508, 0.93], ["Al", 0.2546, 0.4883, 0.6081], ["O", 0.4179, 0.3935, 0.895], ["Al", 0.6789, 0.1721, 0.648], ["Al", 0.4478, 0.2406, 0.914], ["Al", 0.6092, 0.8811, 0.8526], ["O", 0.558, 0.523, 0.6678], ["O", 0.9594, 0.7305, 0.813], ["O", 0.3342, 0.8809, 0.5824], ["O", 0.9604, 0.9207, 0.8789], ["O", 0.9174, 0.6049, 0.5569], ["O", 0.7943, 0.2869, 0.6646], ["O", 0.8805, 0.3813, 0.9851], ["Al", 0.974, 0.4466, 0.5473], ["O", 0.4207, 0.1794, 0.5532], ["O", 0.8889, 0.874, 0.9765], ["O", 0.7292, 0.5547, 0.9536], ["Al", 0.0449, 0.938, 0.7272], ["O", 0.6201, 0.4018, 0.8249], ["O", 0.453, 0.3754, 0.7333], ["O", 0.5127, 0.9751, 0.8162], ["O", 0.5532, 0.2317, 0.6191], ["O", 0.3886, 0.5668, 0.5756], ["O", 0.386, 0.39, 0.9903], ["Al", 0.4359, 0.6973, 0.9037], ["Al", 0.9673, 0.1249, 0.7683], ["O", 0.2714, 0.5129, 0.6672], ["Al", 0.8242, 0.2001, 0.5322], ["O", 0.5972, 0.3861, 0.5465], ["O", 0.0384, 0.211, 0.9581], ["O", 0.3053, 0.3405, 0.6123], ["O", 0.6075, 0.9809, 0.6206], ["O", 0.4556, 0.8376, 0.877], ["Al", 0.4998, 0.4777, 0.8544], ["O", 0.714, 0.0048, 0.8673], ["O", 0.1692, 0.4102, 0.8276], ["O", 0.0648, 0.9901, 0.4829], ["O", 0.7501, 0.7087, 0.4908], ["O", 0.2913, 0.6316, 0.8874], ["O", 0.1962, 0.4027, 0.7408], ["Al", 0.8599, 0.7266, 0.681], ["O", 0.0781, 0.5974, 0.8676], ["O", 0.1758, 0.9408, 0.6543], ["O", 0.3417, 0.0705, 0.6291], ["O", 0.6503, 0.6317, 0.572], ["O", 0.3729, 0.8794, 0.9902], ["O", 0.3773, 0.3824, 0.4537], ["Al", 0.2944, 0.4049, 0.9352], ["O", 0.1937, 0.0744, 0.5515], ["O", 0.8442, 0.7322, 0.7406], ["O", 0.7569, 0.8368, 0.5752], ["O", 0.0527, 0.2427, 0.6433], ["Al", 0.8186, 0.9194, 0.9029], ["O", 0.877, 0.8739, 0.4511], ["O", 0.9866, 0.9655, 0.7825], ["O", 0.1854, 0.6395, 0.7833], ["O", 0.2048, 0.0134, 0.9528], ["Al", 0.4647, 0.1269, 0.8219], ["O", 0.7991, 0.5535, 0.8673], ["Al", 0.3498, 0.7191, 0.5924], ["O", 0.6668, 0.9191, 0.7417], ["O", 0.543, 0.2218, 0.9587], ["O", 0.2603, 0.1727, 0.7089], ["Al", 0.5697, 0.2398, 0.5599], ["O", 0.5098, 0.5605, 0.4916], ["O", 0.0303, 0.0938, 0.7165], ["Al", 0.5828, 0.3462, 0.7707], ["Al", 0.6464, 0.753, 0.6127], ["Al", 0.3899, 0.2147, 0.6094], ["Al", 0.318, 0.2915, 0.7454], ["O", 0.9314, 0.3733, 0.8483], ["Al", 0.9782, 0.6576, 0.7604], ["Al", 0.8267, 0.3074, 0.7199], ["O", 0.9847, 0.3208, 0.7297], ["Al", 0.6718, 0.0809, 0.7519], ["Al", 0.0977, 0.2289, 0.6959], ["O", 0.6682, 0.7719, 0.8183], ["O", 0.0538, 0.6953, 0.9541], ["Al", 0.2919, 0.0045, 0.6906], ["O", 0.0849, 0.2115, 0.793], ["O", 0.444, 0.9343, 0.6834], ["O", 0.6053, 0.6426, 0.748], ["O", 0.1408, 0.4275, 0.9174], ["O", 0.7551, 0.0359, 0.9445], ["O", 0.1295, 0.6271, 0.4539], ["Al", 0.6163, 0.9318, 0.6847], ["O", 0.8942, 0.0575, 0.5438], ["O", 0.8128, 0.1683, 0.7568], ["Al", 0.0388, 0.8616, 0.6388], ["O", 0.2613, 0.5517, 0.9636], ["O", 0.7174, 0.7941, 0.9036], ["O", 0.6198, 0.1277, 0.4549], ["O", 0.7045, 0.4007, 0.738], ["Al", 0.9405, 0.5808, 0.8392], ["O", 0.737, 0.2775, 0.8957], ["O", 0.2362, 0.2078, 0.4814], ["O", 0.5751, 0.1848, 0.7803], ["O", 0.0632, 0.9149, 0.5851], ["Al", 0.7033, 0.7712, 0.7651], ["Al", 0.4498, 0.9327, 0.6227], ["Al", 0.2057, 0.5652, 0.7204], ["O", 0.3884, 0.7912, 0.7896], ["Al", 0.6789, 0.1337, 0.9005], ["O", 0.2985, 0.2375, 0.9351], ["O", 0.8969, 0.31, 0.5684], ["O", 0.0721, 0.6548, 0.714], ["Al", 0.3182, 0.1123, 0.5156], ["O", 0.8116, 0.1044, 0.6208], ["O", 0.5252, 0.1601, 0.8753], ["O", 0.4169, 0.0135, 0.4854]]}, "structure_after_r2scan": {"lattice_angstrom": [[10.88, 0.0, 0.0], [0.0, 10.88, 0.0], [0.0, 0.0, 30.867]], "sites_fractional": [["Si", 0.9775, 0.9681, 0.4386], ["Si", 0.2744, 0.2722, 0.4374], ["Si", 0.0217, 0.51, 0.4449], ["Si", 0.2118, 0.7112, 0.4237], ["Si", 0.4998, 0.0302, 0.4424], ["Si", 0.7241, 0.2208, 0.4389], ["Si", 0.475, 0.4849, 0.4469], ["Si", 0.769, 0.7627, 0.4425], ["Si", 0.1228, 0.3738, 0.3979], ["Si", 0.3769, 0.1325, 0.3926], ["Si", 0.1194, 0.877, 0.3922], ["Si", 0.3818, 0.6178, 0.3959], ["Si", 0.6228, 0.3796, 0.4012], ["Si", 0.8719, 0.1186, 0.3969], ["Si", 0.615, 0.873, 0.4034], ["Si", 0.875, 0.6184, 0.4001], ["Si", 0.9974, 0.2476, 0.3536], ["Si", 0.2522, 0.0022, 0.3515], ["Si", 0.9944, 0.7411, 0.3516], ["Si", 0.2458, 0.4971, 0.3522], ["Si", 0.5052, 0.2567, 0.3517], ["Si", 0.7438, 0.9932, 0.354], ["Si", 0.5009, 0.7526, 0.3537], ["Si", 0.749, 0.4982, 0.3544], ["Si", 0.125, 0.125, 0.3084], ["Si", 0.375, 0.375, 0.3084], ["Si", 0.125, 0.625, 0.3084], ["Si", 0.375, 0.875, 0.3084], ["Si", 0.625, 0.125, 0.3084], ["Si", 0.875, 0.375, 0.3084], ["Si", 0.625, 0.625, 0.3084], ["Si", 0.875, 0.875, 0.3084], ["Si", 0.0, 0.0, 0.2643], ["Si", 0.25, 0.25, 0.2643], ["Si", 0.0, 0.5, 0.2643], ["Si", 0.25, 0.75, 0.2643], ["Si", 0.5, 0.0, 0.2643], ["Si", 0.75, 0.25, 0.2643], ["Si", 0.5, 0.5, 0.2643], ["Si", 0.75, 0.75, 0.2643], ["Si", 0.125, 0.375, 0.2203], ["Si", 0.375, 0.125, 0.2203], ["Si", 0.125, 0.875, 0.2203], ["Si", 0.375, 0.625, 0.2203], ["Si", 0.625, 0.375, 0.2203], ["Si", 0.875, 0.125, 0.2203], ["Si", 0.625, 0.875, 0.2203], ["Si", 0.875, 0.625, 0.2203], ["Si", 0.0, 0.25, 0.1762], ["Si", 0.25, 0.0, 0.1762], ["Si", 0.0, 0.75, 0.1762], ["Si", 0.25, 0.5, 0.1762], ["Si", 0.5, 0.25, 0.1762], ["Si", 0.75, 0.0, 0.1762], ["Si", 0.5, 0.75, 0.1762], ["Si", 0.75, 0.5, 0.1762], ["Si", 0.125, 0.125, 0.1322], ["Si", 0.375, 0.375, 0.1322], ["Si", 0.125, 0.625, 0.1322], ["Si", 0.375, 0.875, 0.1322], ["Si", 0.625, 0.125, 0.1322], ["Si", 0.875, 0.375, 0.1322], ["Si", 0.625, 0.625, 0.1322], ["Si", 0.875, 0.875, 0.1322], ["Si", 0.9999, 0.0006, 0.087], ["Si", 0.2478, 0.2491, 0.0882], ["Si", 0.9995, 0.5041, 0.0878], ["Si", 0.2435, 0.7536, 0.0898], ["Si", 0.5025, 0.0006, 0.0856], ["Si", 0.7488, 0.2481, 0.0871], ["Si", 0.507, 0.498, 0.0897], ["Si", 0.7486, 0.751, 0.0859], ["Si", 0.1246, 0.3779, 0.0445], ["Si", 0.3688, 0.1242, 0.0428], ["Si", 0.12, 0.8714, 0.0424], ["Si", 0.3857, 0.6374, 0.0521], ["Si", 0.6322, 0.3811, 0.0424], ["Si", 0.876, 0.1261, 0.0418], ["Si", 0.63, 0.8771, 0.0379], ["Si", 0.877, 0.6282, 0.0419], ["Si", 0.9776, 0.2758, 0.9997], ["Si", 0.2612, 0.9759, 0.9993], ["Si", 0.9864, 0.7617, 0.9946], ["Si", 0.2831, 0.4949, 0.0125], ["Si", 0.4838, 0.2708, 0.0045], ["Si", 0.7845, 0.9783, 0.994], ["Si", 0.471, 0.7709, 0.0007], ["Si", 0.7757, 0.4876, 0.9966], ["Al", 0.0274, 0.6203, 0.5954], ["Al", 0.0599, 0.3694, 0.7777], ["O", 0.3321, 0.2232, 0.7973], ["Al", 0.2, 0.165, 0.8276], ["O", 0.3942, 0.5344, 0.8149], ["O", 0.9382, 0.8679, 0.6853], ["Al", 0.665, 0.5298, 0.7039], ["O", 0.9473, 0.712, 0.6309], ["Al", 0.4094, 0.4898, 0.6906], ["Al", 0.8949, 0.2315, 0.6219], ["Al", 0.3537, 0.8918, 0.8339], ["O", 0.3008, 0.0464, 0.8424], ["O", 0.1942, 0.8936, 0.7339], ["O", 0.5463, 0.5892, 0.8854], ["O", 0.1769, 0.8469, 0.8248], ["O", 0.4701, 0.7549, 0.6206], ["O", 0.8043, 0.5629, 0.6814], ["O", 0.6703, 0.1252, 0.5472], ["Al", 0.0668, 0.3484, 0.8727], ["Al", 0.0345, 0.0038, 0.5371], ["Al", 0.2195, 0.5575, 0.8346], ["O", 0.3562, 0.6029, 0.728], ["Al", 0.7389, 0.9976, 0.578], ["Al", 0.0107, 0.8538, 0.8306], ["O", 0.6935, 0.7894, 0.6633], ["O", 0.798, 0.2634, 0.4819], ["Al", 0.5216, 0.5252, 0.548], ["Al", 0.1377, 0.5944, 0.9205], ["O", 0.0793, 0.4672, 0.5852], ["Al", 0.695, 0.6296, 0.905], ["Al", 0.2222, 0.78, 0.775], ["Al", 0.7607, 0.3839, 0.8604], ["O", 0.6284, 0.0879, 0.6938], ["Al", 0.7688, 0.688, 0.5435], ["Al", 0.4465, 0.6412, 0.7735], ["O", 0.1193, 0.1923, 0.8764], ["O", 0.1824, 0.6638, 0.6043], ["O", 0.9922, 0.4486, 0.4912], ["Al", 0.204, 0.9758, 0.5976], ["O", 0.4861, 0.6965, 0.9564], ["O", 0.9528, 0.4958, 0.7834], ["Al", 0.153, 0.1446, 0.9306], ["Al", 0.2399, 0.4787, 0.6083], ["O", 0.4084, 0.3848, 0.8944], ["Al", 0.6677, 0.1725, 0.6483], ["Al", 0.4376, 0.2327, 0.9139], ["Al", 0.5989, 0.8709, 0.8528], ["O", 0.5483, 0.5041, 0.6677], ["O", 0.9477, 0.7126, 0.8117], ["O", 0.3183, 0.8685, 0.5818], ["O", 0.9477, 0.9075, 0.8776], ["O", 0.9023, 0.5957, 0.5564], ["O", 0.7866, 0.2814, 0.664], ["O", 0.878, 0.3809, 0.9845], ["Al", 0.9606, 0.4392, 0.546], ["O", 0.4085, 0.1753, 0.5517], ["O", 0.8839, 0.8691, 0.9771], ["O", 0.7279, 0.5539, 0.9534], ["Al", 0.0318, 0.9217, 0.7268], ["O", 0.6103, 0.3921, 0.8248], ["O", 0.4427, 0.3631, 0.733], ["O", 0.5014, 0.965, 0.8162], ["O", 0.5403, 0.2199, 0.6181], ["O", 0.3741, 0.5573, 0.575], ["O", 0.3807, 0.3857, 0.9901], ["Al", 0.4264, 0.6882, 0.9044], ["Al", 0.9556, 0.1087, 0.7684], ["O", 0.2591, 0.5045, 0.6671], ["Al", 0.8117, 0.1944, 0.531], ["O", 0.5864, 0.3816, 0.5476], ["O", 0.0301, 0.2074, 0.9577], ["O", 0.2914, 0.3308, 0.6121], ["O", 0.5923, 0.9577, 0.6173], ["O", 0.4449, 0.8271, 0.8768], ["Al", 0.4906, 0.4695, 0.8542], ["O", 0.7024, 0.998, 0.8667], ["O", 0.1585, 0.3992, 0.8272], ["O", 0.055, 0.9875, 0.4823], ["O", 0.7425, 0.7027, 0.4892], ["O", 0.2828, 0.6226, 0.887], ["O", 0.1898, 0.3938, 0.7412], ["Al", 0.8445, 0.7192, 0.6796], ["O", 0.0693, 0.589, 0.8672], ["O", 0.1637, 0.9302, 0.6533], ["O", 0.3292, 0.0604, 0.6272], ["O", 0.6342, 0.6338, 0.5708], ["O", 0.3717, 0.8787, 0.9893], ["O", 0.3733, 0.3762, 0.4543], ["Al", 0.2864, 0.3989, 0.9351], ["O", 0.1842, 0.0649, 0.55], ["O", 0.8304, 0.726, 0.7396], ["O", 0.7488, 0.8329, 0.5729], ["O", 0.0404, 0.2175, 0.6411], ["Al", 0.8068, 0.9128, 0.9019], ["O", 0.8677, 0.8735, 0.4517], ["O", 0.9744, 0.9492, 0.782], ["O", 0.1816, 0.6243, 0.783], ["O", 0.1978, 0.0078, 0.9534], ["Al", 0.4526, 0.116, 0.8215], ["O", 0.785, 0.5481, 0.8659], ["Al", 0.3347, 0.7077, 0.5926], ["O", 0.653, 0.91, 0.7404], ["O", 0.5347, 0.2153, 0.9582], ["O", 0.2471, 0.1601, 0.7082], ["Al", 0.5574, 0.2339, 0.5589], ["O", 0.5008, 0.5555, 0.4916], ["O", 0.0195, 0.0784, 0.717], ["Al", 0.5729, 0.3363, 0.7704], ["Al", 0.63, 0.7613, 0.61], ["Al", 0.3762, 0.2053, 0.6081], ["Al", 0.3074, 0.2795, 0.7444], ["O", 0.922, 0.3755, 0.8514], ["Al", 0.9581, 0.6425, 0.7589], ["Al", 0.8199, 0.2994, 0.7195], ["O", 0.9793, 0.3085, 0.7272], ["Al", 0.6602, 0.0717, 0.7505], ["Al", 0.0846, 0.2101, 0.6939], ["O", 0.6522, 0.7625, 0.817], ["O", 0.047, 0.6911, 0.9537], ["Al", 0.2774, 0.9913, 0.6909], ["O", 0.0697, 0.1999, 0.7935], ["O", 0.43, 0.9261, 0.6825], ["O", 0.5952, 0.6315, 0.7469], ["O", 0.1334, 0.421, 0.9174], ["O", 0.7476, 0.0281, 0.9441], ["O", 0.1248, 0.6252, 0.4536], ["Al", 0.6024, 0.9221, 0.6835], ["O", 0.8833, 0.0536, 0.5434], ["O", 0.8031, 0.1576, 0.7557], ["Al", 0.0254, 0.8526, 0.6376], ["O", 0.2538, 0.5468, 0.9634], ["O", 0.7035, 0.7889, 0.9019], ["O", 0.6136, 0.1256, 0.4544], ["O", 0.6953, 0.3892, 0.7378], ["Al", 0.9319, 0.5615, 0.839], ["O", 0.7271, 0.2684, 0.8948], ["O", 0.2278, 0.2022, 0.4799], ["O", 0.5637, 0.1747, 0.7795], ["O", 0.0495, 0.9088, 0.5843], ["Al", 0.6894, 0.7623, 0.7641], ["Al", 0.4325, 0.9206, 0.622], ["Al", 0.1964, 0.5568, 0.7219], ["O", 0.3776, 0.7815, 0.7887], ["Al", 0.667, 0.1257, 0.9002], ["O", 0.2895, 0.2317, 0.9357], ["O", 0.8839, 0.3031, 0.5677], ["O", 0.0628, 0.6488, 0.7156], ["Al", 0.3084, 0.1054, 0.5139], ["O", 0.7927, 0.0989, 0.6197], ["O", 0.5129, 0.1508, 0.875], ["O", 0.4108, 0.0084, 0.4842]]}, "definitions": "The barrier for holes is the channel's valence edge less the insulator's, and that for electrons is the insulator's conduction edge less the channel's. By our own rule, the glass's valence edge passes over one filled level for every 20 anions, which in oxides usually puts it 0.2 to 0.7 eV under the highest, and with nitrogen can put it further. Its conduction edge passes over up to as many empty levels that are spread over fewer than ten atoms.", "run_times": ["r²SCAN and HSE06 on the channel's crystal in our DFT code (8 atoms): 26 s on 16 vCPUs (Intel Xeon).", "melt, quench and vibrations of the glass with PET-MAD, 6 runs (125 atoms): 1,840 to 2,189 s each on 4 vCPUs (Intel Xeon).", "r²SCAN relaxation of the glass in our DFT code, 6 runs (125 atoms): 111 to 282 s each on 16 vCPUs (AMD EPYC, Intel Xeon).", "levels of the glass in our DFT code, once with HSE06 and twice with dielectric-dependent PBE0, 6 runs (125 atoms): 141 to 354 s each on 16 vCPUs (AMD EPYC, Intel Xeon).", "melt and quench of the insulator on the channel with PET-MAD, 10 runs (239 atoms): 743 to 2,150 s each on 16 vCPUs (AMD EPYC, Intel Xeon).", "r²SCAN relaxation of the stack in our DFT code, 10 runs (239 atoms): 76 to 174 s each on 16 vCPUs (AMD EPYC, Intel Xeon)."]}